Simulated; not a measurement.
{"formula": "Cd(NH3)2S", "space_group": "C2/c", "property": "refractive index and optical absorption", "method": {"name": "r²SCAN+rVV10 by independent particles, moved to HSE06's gap, without excitons, local fields, phonons or spin–orbit coupling", "program": "dft", "known_error": "In our tests on 54 crystals with direct gaps over 1.2 eV, it missed the refractive index measured below the gap by 3% on average, while Abbe numbers were about a quarter too high, and absorption near the edge was often only half the measured."}, "notes": ["Local fields would lower the index and the absorption most for light polarised perpendicular to its chains.", "The onsets share the error of HSE06's gap. In our tests on 150 semiconductors to which it gave 1 to 4 eV, HSE06 missed the measured gap by 0.3 eV on average, and was up to about 1 eV too narrow in ionic ones.", "The remaining notes are on the crystal's structure and ground state.", "The gap in r²SCAN+rVV10 is typically 20 to 30% too narrow, by our tests."], "values": {"refractive_index_at_long_wavelengths": 1.96, "electronic_permittivity": 3.85, "refractive_index_at_589_nm": 2.03, "refractive_index_at_589_nm_by_polarisation": {"perpendicular to the bc plane": 1.93, "along c": 2.07, "along b": 2.08}, "birefringence_at_long_wavelengths": 0.131, "birefringence_at_589_nm": 0.147, "abbe_number": 19, "onset_of_direct_absorption_at_1_per_μm_eV": 3.64, "onset_above_band_gap_eV": 0.74, "onset_of_direct_absorption_at_10_per_μm_eV": 4.25, "direct_absorption_at_589_nm_per_μm": 0, "efficiency_of_an_ideal_solar_cell_0.5_μm_thick_by_direct_absorption_percent": 0.6}, "structure": {"cell": {"a": 10.157, "b": 7.059, "c": 5.67, "beta": 81.79}, "sites": [["Cd", "4e", 0, 0.1641, 0.25], ["N", "8f", 0.1694, 0.387, 0.1828], ["H", "8f", 0.1269, 0.4818, 0.7152], ["H", "8f", 0.2031, 0.3841, 0.0058], ["H", "8f", 0.2476, 0.1253, 0.7343], ["S", "4e", 0, 0.8131, 0.25]], "relaxed_in": "r²SCAN+rVV10", "starting_structure": "a calculated one from the Alexandria database"}, "ground_state": {"method": "r²SCAN+rVV10", "program": "dft", "energy_above_hull_meV_per_atom": 38, "magnetic_order": "none"}, "notes_on_the_results": {"notes": ["Every transition is moved up by 0.74 eV, which makes the least direct gap 3.56 eV, as in HSE06. The band gap in HSE06 is 2.91 eV, and without phonons nothing is absorbed between the two.", "The transition across r²SCAN+rVV10's least direct gap, at Γ, is allowed: its Kane energy 2|p|²/m is 2.01 eV, as a mean over polarisations. That is summed over the 2 transitions within about 0.03 eV of the lowest.", "Some polarisation reaches 1 per μm at 3.59 eV, and at 4.01 eV all of them do, a spread of 0.42 eV. The first polarisation lies at 3° from a and the last along b, 90° apart.", "Up to 11 eV, the mean ε₂, smoothed by 0.1 eV, has peaks of 4.4 at 5.5 eV and 5.8 at 6.5 eV.", "Sunlight (AM1.5G) offers 2.4 mA/cm² above the band gap of 2.91 eV, of which a film 500 nm thick on a mirror, with no reflection at its front, absorbs 0.2 by direct transitions. With only the radiative loss of a perfect absorber with that gap, a film's efficiency would be 0.6%. With so indirect a gap a real film also absorbs with a phonon's help, as silicon does, and could be far more efficient."]}, "run_times": {"this_property": ["HSE06 single point with band energies (20 atoms, 50 k-points, bands at 4 k-points): 22 s on 16 vCPUs (Intel Xeon).", "r²SCAN+rVV10 single point with independent-particle optics (20 atoms, 80 k-points, 92 bands, k·p interpolation between the k-points): 60 s on 4 vCPUs (Intel Xeon).", "r²SCAN+rVV10 single point with independent-particle optics (20 atoms, 80 k-points, 1 k-point for the optics, 29 empty bands): 29 s on 4 vCPUs (Intel Xeon).", "Together these used 12 vCPU-minutes."]}}